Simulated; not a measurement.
{"formula": "Hf3MnAl3Si2", "space_group": "P-62m", "property": "electric field gradients and quadrupole couplings", "method": {"name": "r²SCAN", "program": "dft", "known_error": "In our tests on 74 crystals, none a known magnet or with a U, 83 quadrupole couplings lay typically 10% from the measured ones, but small ones can be far off, and in four salts with nearly degenerate d orbitals Fe's Mössbauer splittings were mostly 1.6 to 3 times too large."}, "notes": ["The gradients are for atoms at rest. Vzz is the tensor's principal value of largest size. A coupling is the size of eQVzz/h, for the isotope's tabulated quadrupole moment Q (Stone, IAEA, INDC(NDS)-0833, 2021).", "Spin–orbit coupling is left out, which can move the gradients at and beside Hf. In our tests it moved some heavy elements' by next to nothing, and Bi's in Bi₂Se₃ by over half.", "The gradients are those of the magnetic state, whose order, uneven filling of the orbitals or slight distortion can give a site a gradient or an asymmetry that the structure's symmetry forbids. Where it makes a site's atoms differ, the largest is given. An NQR line leaves out the hyperfine field of that order, which would split it.", "The remaining notes are on the crystal's structure and ground state.", "r²SCAN can give a metal moments that are too large, or that the real one lacks, and can choose the wrong order."], "caution": "Some of these results are doubtful; see the notes after them.", "values": {"sites": {"Hf": {"Vzz_1e21_V_per_m2": 8.13, "asymmetry": 0.66, "isotope": "177Hf", "quadrupole_coupling_size_MHz": 662, "highest_NQR_line_MHz": 135}, "Mn": {"Vzz_1e21_V_per_m2": -0.33, "asymmetry": 0.92, "isotope": "55Mn", "quadrupole_coupling_size_MHz": 2.62, "highest_NQR_line_MHz": 0.701}, "Al": {"Vzz_1e21_V_per_m2": -2.18, "asymmetry": 0.37, "Vzz_axis": "along c", "isotope": "27Al", "quadrupole_coupling_size_MHz": 7.72, "highest_NQR_line_MHz": 2.26}, "Si": {"Vzz_1e21_V_per_m2": -1.59, "asymmetry": 0.02}}}, "structure": {"cell": {"a": 6.539, "c": 3.947}, "sites": [["Hf", "3f", 0.4144, 0, 0], ["Mn", "1a", 0, 0, 0], ["Al", "3g", 0.7638, 0, 0.5], ["Si", "2d", "1/3", "2/3", 0.5]], "relaxed_in": "r²SCAN", "starting_structure": "a calculated one from the Alexandria database"}, "ground_state": {"method": "r²SCAN", "program": "dft", "energy_above_hull_meV_per_atom": 94, "magnetic_order": "antiferromagnetic"}, "notes_on_the_results": {"notes": ["By Löwdin's projections, Al's p orbital along the axis of Vzz holds 0.93 electrons, and the two across it 0.72 each on average. These counts move charge from anions to cations, so they compare only between sites with like neighbours, and to about 0.03 electron. In our tests such counts followed large changes of a gradient, but not always those of about 10%.", "At Hf, Mn and Si, a coarser mesh of k-points may change the gradient by up to a quarter, or by 0.04 × 10²¹ V/m² where it is small.", "Where the asymmetry is near 1, Vzz's sign and axis say little.", "The remaining notes are on the crystal's structure and ground state.", "Spin–orbit coupling takes the ground state's density of states at the Fermi level from 0.39 to 0.48 per eV per atom."]}, "run_times": {"this_property": ["r²SCAN single point with electric field gradients, 2 runs (18 atoms, spin-polarised): 89 s (384 k-points) and 1.9 min (640 k-points) on 16 vCPUs (AMD EPYC).", "r²SCAN single point (18 atoms, 384 k-points, spin-polarised): 1.8 min on 16 vCPUs (AMD EPYC).", "Together these used 83 vCPU-minutes."]}}